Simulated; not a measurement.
{"formula": "Rb2NaEuF6", "space_group": "I4/m", "property": "orbital make-up of the electronic states", "method": {"name": "r²SCAN, with Löwdin's projections of the states", "program": "our DFT code", "known_error": "In our tests on 61 crystals, our DFT code and VASP agreed within 0.05 eV on a centre and 1 point on a share nine times in ten, but another choice of orbitals often changes a share by 10 to 60% of itself, and typically moves a centre by 0.1 eV, or by 0.3 for an early metal's d and 0.7 for a metal's p."}, "notes": ["Our DFT code projects the states on free atoms' orbitals, made orthogonal by Löwdin's method, and our own script averages over energy, so counts and shares are approximate.", "A shell's centre is the mean energy of the middle 80% of its filled states, over all its element's atoms, and its marks are the means around their 10% and 90% points. Its count includes its share of the bonds, so a formally empty shell has one too.", "What a shell has below the lowest energy that is counted, as in the 2s bands of N, O and F, is left out, so its count can be short.", "Energies are from the valence-band top, and states are counted down to −12 eV, or −17 for Rb 4p. A shell may have gaps between its marks, so its centre is a mean and needn't be a level. Weight in a distant band can pull a mark far out, and the centre too.", "The shares of the highest filled and the lowest empty state are means over any states that are degenerate with them. Those within 0.3 eV can differ, since a flatter band nearby can outweigh that state.", "The rest of the states lies in shells that aren't named, such as most elements' outer s, or in no orbital, as between the atoms. Most metals' empty p shells aren't projected on, so their neighbours' counts and shares take in part of that weight.", "The d shell of Eu is wide enough to take in part of the neighbours' states, so its weight in the filled states can be too high.", "These states are calculated without spin–orbit coupling, which would split Eu 4f and Rb 4p.", "The remaining notes are on the crystal's structure and ground state.", "r²SCAN puts Eu's filled 4f levels too high, which narrows the gap of a compound of divalent Eu or closes it, and its volume can be 5% too small. It also binds trivalent Eu too weakly, by about 0.6 eV for each Eu atom beyond its usual error, in our test against measurement.", "Beside the open 4f shell of trivalent Ce, Eu or Yb, the gap in r²SCAN usually opens at the 4f levels, and was 4 to 8 times too narrow in our tests on five oxides.", "r²SCAN can choose the wrong magnetic order, or give one to a crystal that really has none."], "caution": "The crystal's structure or ground state is in some doubt; see the notes after the results.", "structure": {"cell": {"a": 6.253, "c": 9.046}, "sites": [["Rb", "4d", 0, 0.5, 0.25], ["Na", "2a", 0, 0, 0], ["Eu", "2b", 0, 0, 0.5], ["F", "4e", 0, 0, 0.2529], ["F", "8h", 0.2105, 0.2967, 0]], "relaxed_in": "r²SCAN", "starting_structure": "a calculated one, made by putting other elements into a structure from the Materials Project or the Crystallography Open Database and relaxing it with the learned potential PET-OMat"}, "values": {"filled_shells": {"Rb 4p": {"electrons_per_atom": 5.9, "centre_eV": -8.87, "lower_mark_eV": -9.0, "upper_mark_eV": -8.8}, "Eu 5d": {"electrons_per_atom": 1.1, "centre_eV": -3.25, "lower_mark_eV": -5.7, "upper_mark_eV": -2.9}, "Eu 4f": {"electrons_per_atom": 6.1, "centre_eV": -0.7, "lower_mark_eV": -2.2, "upper_mark_eV": -0.1}, "F 2p": {"electrons_per_atom": 5.7, "centre_eV": -2.68, "lower_mark_eV": -3.4, "upper_mark_eV": -2.2}}, "shares_within_0.3_eV_of_the_valence_band_top_percent": {"Eu 4f": 90, "F 2p": 9, "the rest": 1}, "shares_within_0.3_eV_of_the_conduction_band_bottom_percent": {"Eu 4f": 91, "F 2p": 8, "the rest": 1}, "shares_of_the_highest_filled_state_percent": {"Eu 4f": 85, "F 2p": 13, "the rest": 1}, "shares_of_the_lowest_empty_state_percent": {"Eu 4f": 92, "F 2p": 7, "the rest": 1}, "other_spins_edge_below_the_valence_band_top_eV": 2.07, "other_spins_edge_above_the_conduction_band_bottom_eV": 3.72, "top_and_bottom_have_opposite_spins": false}, "ground_state": {"method": "r²SCAN", "program": "our DFT code", "energy_above_hull_meV_per_atom": 25, "magnetic_order": "ferromagnetic", "kind_of_order_is_decided_in_this_method": false}, "notes_on_the_results": {"notes": ["The highest energy at which Rb 4p holds most of the states is −8.74 eV, and the next band begins 4.80 eV above that.", "The remaining notes are on the crystal's structure and ground state.", "Its Eu has a moment of about 6 μB, which marks it as trivalent, or nearly so. The real trivalent ion has no moment in its ground state, since its orbital moment, which is left out here, cancels its spin. r²SCAN also puts its one empty majority-spin 4f level at or just above the Fermi level, which closes any real gap or makes it far too narrow.", "The magnetic order is undecided, since the lowest states are too close to rank with confidence.", "A distortion to a lower symmetry strains the crystal by up to 0.5% and shifts atoms by up to 0.02 Å, which is averaged out in the structure that is given."]}, "run_times": {"this_property": ["Our DFT code, r²SCAN single point with density of states (10 atoms, 7×7×7 k-mesh, 12×12×12 k-mesh for the density of states, spin-polarised): 97 s on 16 vCPUs (Intel Xeon)."]}}